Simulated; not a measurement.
{"formula": "Ba6RhAg2Au", "space_group": "P2_1/c", "property": "plasma frequency and Fermi velocity", "method": {"name": "r²SCAN", "program": "The DFT code and BoltzTraP2 26.3.1", "known_error": "In our tests on 28 metals, its plasma frequencies missed the measured ones by 13% in the median and were mostly too high, most of all in the magnets Fe and FeSn, at 1.7 and 2.6 times the measured."}, "notes": ["BoltzTraP2 interpolated the bands from 1456 irreducible k-points. The sums over the Fermi surface are at 300 K, without spin–orbit coupling. The plasma frequency is Drude's, unscreened. All electrons are taken to have one mean free path λ, which isn't calculated. Correlations that make electrons heavier are left out."], "values": {"plasma_frequency_eV": 1.53, "rms_fermi_velocity_1e5_m_per_s": 2.4, "resistivity_times_mean_free_path_1e-16_ohm_m2": 54.3, "lowest_plasma_frequency_eV": 1.39, "highest_plasma_frequency_eV": 1.7, "resistivity_times_mean_free_path_along_best_axis_1e-16_ohm_m2": 44.7, "resistivity_times_mean_free_path_along_worst_axis_1e-16_ohm_m2": 65.8}, "structure": {"cell": {"a": 7.942, "b": 8.802, "c": 14.055, "beta": 123.03}, "sites": [["Ba", "4e", 0.105, 0.0406, 0.2408], ["Ba", "4e", 0.231, 0.6952, 0.0658], ["Ba", "4e", 0.3761, 0.1729, 0.0623], ["Rh", "2a", 0, 0, 0], ["Ag", "4e", 0.3031, 0.1063, 0.7545], ["Au", "2d", 0.5, 0, 0.5]], "relaxed_in": "r²SCAN", "starting_structure": "a calculated one from the Alexandria database"}, "ground_state": {"method": "r²SCAN", "program": "dft", "energy_above_hull_meV_per_atom": 23, "magnetic_order": "none"}, "notes_on_the_results": {"notes": ["The plasma frequency is 1.70 eV along b, 1.47 along [10−1] and 1.39 at 20° from the normal to the bc plane, with a root mean square of 1.53. On their own k-mesh, these sums have 0.64 states per eV and atom at the Fermi level.", "The resistivity times λ is 44.7 × 10⁻¹⁶ Ω m² along b, 56.7 at 4° from c and 65.8 at 4° from the normal to the bc plane, with a harmonic mean of 54.3."]}, "run_times": {"this_property": ["r²SCAN single point with band energies, 11 runs (20 atoms, 60 k-points): from 25 s (bands at 78 k-points) to 3.6 min (bands at 320 k-points) on 16 vCPUs, summing to 21 min.", "BoltzTraP2, band interpolation and Boltzmann transport, 5 runs (20 atoms): from 3 s (11 bands, 33 irreducible k-points) to 10 s (12 bands, 1,456 irreducible k-points) on 4 vCPUs (AMD EPYC), summing to 24 s.", "Together these used 5.7 vCPU-hours."]}}